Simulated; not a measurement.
{"formula": "ZrAg2Au", "space_group": "I-4m2", "property": "optical response and colour of a metal", "method": {"name": "r²SCAN", "program": "dft", "known_error": "In our tests on 21 metals, its reflectance near 633 nm missed the measured one by 4 percentage points in the median, but by 19 to 28 in copper, TiN and AuAl₂, and in an earlier test by 38 in VN."}, "notes": ["The spectrum is that of independent particles, without local fields or spin–orbit coupling. The free electrons' damping isn't calculated, but taken as 0.1 eV. The transitions between bands are smeared by 0.1 eV, and their lifetimes, which would smooth peaks and dips, are left out.", "A reflectance is a flat surface's at normal incidence, and the colour is that of its mirror reflection in daylight. They and ε are means over polarisations. The film is free-standing and has that mean ε, and the sunlight is AM1.5G. The sphere is far smaller than the wavelength, and a value for a range is a mean over photon energy.", "r²SCAN puts the filled d bands of Ag and Au too high, so any transitions from them begin too low, in a true metal by some tenths of an eV.", "The lowest plasmon is taken as the first energy at which ε₁ rises through zero with an ε₂ under 2, or under 5 if that zero is sharp. The strongest peak of energy loss can lie far higher. Over 8 eV ε₁ often grazes zero, so the plasmon can be many eV wide, and another zero could have counted. Its energy hasn't been tested against measurement."], "structure": {"cell": {"a": 4.434, "c": 7.458}, "sites": [["Zr", "2a", 0, 0, 0], ["Ag", "2b", 0, 0, 0.5], ["Ag", "2c", 0, 0.5, 0.25], ["Au", "2d", 0, 0.5, 0.75]], "relaxed_in": "r²SCAN", "starting_structure": "a calculated one from the Alexandria database"}, "values": {"unscreened_plasma_energy_of_free_electrons_eV": 4.45, "least_unscreened_plasma_energy_over_polarisations_eV": 3.7, "polarisation_of_plasmon_and_onset": "across c", "lowest_plasmon_eV": 11.26, "interband_onset_eV": null, "reflectance_percent": {"450 nm": 39, "550 nm": 43, "633 nm": 51, "650 nm": 53}, "permittivity_at_633_nm": {"ε1": -2.3, "ε2": 12}, "interband_ε2": {"0.5 eV": 83, "0.75 eV": 51, "1 eV": 27, "1.25 eV": 17, "1.5 eV": 16, "2 eV": 12, "3 eV": 8.6, "5 eV": 9.6}, "plasmonic_quality_−ε1/ε2_at_633_nm": 0.19, "colour_CIELAB": {"L*": 73, "a*": 2, "b*": 5, "C*": 5}, "sunlight_absorbed_by_an_opaque_piece_percent": 43, "daylight_through_a_10_nm_film_percent": 36, "width_of_hyperbolic_range_eV": 0.0, "absorption_of_a_small_sphere_in_water_um2_per_um3": {"400 to 700 nm": 21, "700 to 1350 nm": 6.6}, "mean_interband_ε2_from_800_to_2500_nm": 36}, "ground_state": {"method": "r²SCAN", "program": "dft", "energy_above_hull_meV_per_atom": 82, "magnetic_order": "none"}, "notes_on_the_results": {"notes": ["The free electrons' plasma energy is 4.45 eV (4.8 across c and 3.7 along c). The plasmon is given for light polarised across c, where the crystal conducts best. That polarisation's ε₁ first rises through zero at 2.25 eV, but with an ε₂ of 11 that is too damped to count as a plasmon. The lowest zero that is sharp, or has little loss, is the plasmon at 11.26 eV.", "Up to 8 eV, the mean ε₂ of the transitions between bands has local peaks of 85 at 0.5 eV and 16 at 4.1 eV. For light polarised across c, the ε₂ of the transitions between bands is already over 1 at 0.3 eV, the lowest energy that is looked at, so no onset is given. A clear window, in which it stays under 1 just above the plasmon, is looked for only where the plasmon lies under 5 eV.", "At 633 nm, by axis, ε is −4.3 + 11i across c and 1.7 + 15i along c. Depending on the polarisation, it reflects 54% across c and 47% along c, a contrast of 7 points.", "Between 0.5 and 5 eV, a small sphere of it in water absorbs with its most prominent peak at 3.32 eV, where its cross-section for each volume is 30 μm² per μm³ and ε is 1.3 + 7.3i for the polarisation that absorbs most. By 5 eV that cross-section has risen further, to 55. The sphere's plasmon needs ε₁ near −3.5 and a small ε₂.", "From 1.26 eV to 2.25 eV, ε₁ is negative for one polarisation and positive for another, and that is the widest of several such stretches. But to count as hyperbolic it has to be larger in size than ε₂ in both, and no such range is 0.05 eV wide. Within that stretch it comes nearest at 1.48 eV, where ε is −11 + 15i across c and 5.0 + 17i along c."]}, "run_times": {"this_property": ["r²SCAN single point with independent-particle optics (4 atoms, 800 k-points, 400-point k-mesh for the optics, 64 bands, k·p interpolation between the k-points): 20 s on 4 vCPUs (AMD EPYC)."]}}